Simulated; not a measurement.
{"material": "amorphous Y₀.₈Ta₀.₂O₁.₇ on Si₃Ge", "family": "amorphous insulators on silicon, germanium and other cubic channels", "design": {"channel": "Si3Ge", "host": "Y", "guest": "Ta", "share": 0.2, "nitrogen": 0}, "what": "one cell of amorphous Y₀.₈Ta₀.₂O₁.₇", "formula": "Ta7Y29O61", "method": "Quenched from the melt with the learned potential PET-MAD, which also gave the vibrations, and relaxed with its cell in r²SCAN (our DFT code). The gap with vibrations is from one snapshot, so its difference from the gap at rest is noisy. A gap is at Γ. It passes over one filled level for every 20 anions, and up to as many empty ones that are spread over fewer than ten atoms. The optical permittivity is from r²SCAN in VASP.", "check_against_measurements": {"summary": "This method failed its check, against internal photoemission from one group on 12 channels and photoemission from seven groups on silicon. Between channels, a change in the insulator's conduction edge over the channel's valence edge was 0.68 eV off (root mean square), where 0.5 was allowed and predicting no change gives 0.70. A change of insulator was 0.69 eV off for electrons, against 0.64, and 0.87 for holes, against 0.92. Without silica, both were about twice as far off as predicting no change. Against internal photoemission, the conduction edges of insulators other than silica lay 0.5 eV too low on silicon, on average, and 0.5 eV too high on germanium. Barriers for holes were 0.7 eV too high on average, and Al₂O₃'s and HfO₂'s on silicon 0.9 to 2.3 eV too high. Nine of the alloy channels weren't compared, SiGe among them. The channel's gap, which the barrier for electrons subtracts, is unchecked, as are the density, the permittivity and the bonds.", "properties": {}}, "caveats": ["By our own rule, a cell is partly crystallised if its cations' strongest Bragg peak is over half a perfect crystal's. Glassy ones have 0.15 to 0.4 of it, and some lie between.", "The hybrid's gaps of these glasses can miss those of real films by about 2 eV either way. Silica's is 9.9 eV against a measured 8.9 (Afanas'ev and Stesmans, 2000)."], "quench_ps": 14.1, "partly_crystallised": false, "density_g_cm3": 5.969, "optical_permittivity_zz": 4.012, "gap_ev": {"r2scan": 4.255, "hse06": 5.335, "dielectric_dependent_pbe0": 6.094, "dielectric_dependent_pbe0_with_vibrations": 5.781}, "cations": {"Ta": {"anions_around": 6.0, "median_bond_angstrom": 1.987}, "Y": {"anions_around": 6.69, "median_bond_angstrom": 2.319}}, "largest_force_left_ev_angstrom": 0.056, "structure_from_learned_potential": {"lattice_angstrom": [[11.025, 0.0, 0.0], [0.0, 11.025, 0.0], [0.0, 0.0, 11.025]], "sites_fractional": [["O", 0.3879, 0.4247, 0.2074], ["Y", 0.2208, 0.207, 0.7462], ["O", 0.7194, 0.8371, 0.5944], ["O", 0.5216, 0.0741, 0.3368], ["Y", 0.8976, 0.6618, 0.3618], ["O", 0.7512, 0.1122, 0.5836], ["O", 0.8339, 0.0151, 0.7945], ["Y", 0.412, 0.7048, 0.0417], ["O", 0.5529, 0.3114, 0.3788], ["O", 0.5888, 0.6672, 0.1336], ["O", 0.4598, 0.5536, 0.4547], ["O", 0.449, 0.8295, 0.8865], ["O", 0.4673, 0.893, 0.6368], ["O", 0.288, 0.3079, 0.4013], ["Ta", 0.7621, 0.0389, 0.9651], ["Y", 0.763, 0.428, 0.5381], ["O", 0.7101, 0.8774, 0.9977], ["O", 0.2826, 0.6717, 0.6472], ["Y", 0.6052, 0.9207, 0.2226], ["Y", 0.1137, 0.8615, 0.5929], ["O", 0.2788, 0.0704, 0.3289], ["O", 0.0429, 0.2481, 0.5962], ["Y", 0.1196, 0.1386, 0.4318], ["Y", 0.1109, 0.8825, 0.9102], ["Y", 0.0938, 0.6484, 0.1047], ["O", 0.1767, 0.5331, 0.368], ["O", 0.7852, 0.2736, 0.4035], ["O", 0.4682, 0.2224, 0.0633], ["O", 0.4237, 0.9255, 0.1186], ["O", 0.0693, 0.3124, 0.3239], ["O", 0.9926, 0.0144, 0.3168], ["O", 0.9919, 0.0258, 0.5851], ["Y", 0.4278, 0.3708, 0.5373], ["Ta", 0.2114, 0.3978, 0.2588], ["O", 0.6748, 0.0916, 0.1062], ["Y", 0.2559, 0.902, 0.2343], ["Y", 0.6064, 0.198, 0.7371], ["O", 0.0409, 0.5497, 0.6811], ["O", 0.2111, 0.7085, 0.942], ["Y", 0.0854, 0.1652, 0.0363], ["Y", 0.3132, 0.6745, 0.4017], ["O", 0.7305, 0.0283, 0.3534], ["O", 0.261, 0.4002, 0.6493], ["O", 0.2452, 0.8526, 0.4448], ["O", 0.8298, 0.3034, 0.698], ["Y", 0.8895, 0.3784, 0.2511], ["Y", 0.6087, 0.532, 0.805], ["O", 0.719, 0.4511, 0.9439], ["O", 0.9157, 0.0326, 0.0498], ["O", 0.0604, 0.7833, 0.2539], ["Y", 0.8426, 0.941, 0.4855], ["Y", 0.5664, 0.5148, 0.278], ["Y", 0.0945, 0.4283, 0.5278], ["O", 0.9637, 0.7916, 0.0342], ["O", 0.9988, 0.7939, 0.7595], ["Y", 0.3389, 0.3635, 0.0006], ["O", 0.4164, 0.2203, 0.8167], ["Ta", 0.377, 0.7903, 0.7334], ["Y", 0.8968, 0.3645, 0.8945], ["O", 0.5894, 0.3948, 0.6616], ["Y", 0.6558, 0.29, 0.0595], ["O", 0.1241, 0.9639, 0.1032], ["Y", 0.7813, 0.6794, 0.0549], ["Ta", 0.9145, 0.6448, 0.7661], ["O", 0.2418, 0.0845, 0.582], ["Y", 0.3949, 0.0021, 0.485], ["Ta", 0.9615, 0.9077, 0.184], ["O", 0.7065, 0.5946, 0.4093], ["Ta", 0.9119, 0.1499, 0.689], ["Y", 0.2095, 0.5345, 0.7962], ["Y", 0.4074, 0.21, 0.2579], ["O", 0.0058, 0.1831, 0.8307], ["O", 0.4925, 0.8179, 0.3762], ["O", 0.2316, 0.2478, 0.1476], ["O", 0.1729, 0.472, 0.1095], ["Y", 0.5902, 0.7162, 0.5157], ["O", 0.7448, 0.2103, 0.9041], ["O", 0.761, 0.6957, 0.8543], ["Y", 0.6573, 0.8549, 0.7796], ["O", 0.2932, 0.7037, 0.2015], ["O", 0.9255, 0.4821, 0.4381], ["O", 0.9147, 0.5734, 0.1805], ["O", 0.7897, 0.5667, 0.6731], ["Ta", 0.654, 0.1636, 0.431], ["O", 0.9649, 0.563, 0.9074], ["O", 0.2375, 0.8889, 0.7524], ["O", 0.1785, 0.3562, 0.8861], ["O", 0.5335, 0.6875, 0.7106], ["O", 0.4161, 0.5313, 0.9127], ["O", 0.7025, 0.4079, 0.1996], ["O", 0.8121, 0.8247, 0.2382], ["Y", 0.4211, 0.0506, 0.9512], ["O", 0.5202, 0.1619, 0.5582], ["O", 0.2214, 0.0758, 0.9115], ["O", 0.9633, 0.7824, 0.4975], ["O", 0.5963, 0.033, 0.8531], ["O", 0.9312, 0.2951, 0.0729]]}, "structure_after_r2scan": {"lattice_angstrom": [[10.903, -0.347, 0.176], [-0.347, 11.296, 0.076], [0.176, 0.076, 10.902]], "sites_fractional": [["O", 0.3836, 0.4307, 0.1952], ["Y", 0.2174, 0.2076, 0.7446], ["O", 0.7189, 0.836, 0.5863], ["O", 0.5204, 0.0804, 0.3377], ["Y", 0.8961, 0.6735, 0.3704], ["O", 0.7565, 0.1149, 0.5827], ["O", 0.8428, 0.0003, 0.788], ["Y", 0.4113, 0.702, 0.0438], ["O", 0.5502, 0.3137, 0.3746], ["O", 0.5848, 0.6563, 0.1262], ["O", 0.4578, 0.5538, 0.4465], ["O", 0.4509, 0.8257, 0.8841], ["O", 0.4704, 0.8859, 0.6287], ["O", 0.2848, 0.2961, 0.4007], ["Ta", 0.7734, 0.0317, 0.9577], ["Y", 0.7594, 0.4357, 0.5318], ["O", 0.7087, 0.8745, 0.9898], ["O", 0.2817, 0.6623, 0.6512], ["Y", 0.6057, 0.9293, 0.2259], ["Y", 0.111, 0.8796, 0.5956], ["O", 0.2785, 0.0647, 0.3314], ["O", 0.0511, 0.2435, 0.5978], ["Y", 0.1234, 0.1448, 0.4296], ["Y", 0.1153, 0.8861, 0.9125], ["Y", 0.0889, 0.6522, 0.1084], ["O", 0.1959, 0.5167, 0.3897], ["O", 0.7836, 0.2859, 0.3979], ["O", 0.4817, 0.2112, 0.0666], ["O", 0.4264, 0.9212, 0.1168], ["O", 0.0621, 0.3096, 0.3354], ["O", 0.9947, 0.0189, 0.315], ["O", 0.9892, 0.0331, 0.5841], ["Y", 0.424, 0.3762, 0.5314], ["Ta", 0.2104, 0.3963, 0.2638], ["O", 0.6855, 0.0819, 0.1009], ["Y", 0.2581, 0.8976, 0.2405], ["Y", 0.6115, 0.2211, 0.7491], ["O", 0.0282, 0.5188, 0.7256], ["O", 0.2118, 0.7001, 0.9405], ["Y", 0.0832, 0.1827, 0.0272], ["Y", 0.3152, 0.6753, 0.4062], ["O", 0.7294, 0.0393, 0.3548], ["O", 0.2594, 0.397, 0.6551], ["O", 0.2493, 0.849, 0.452], ["O", 0.8372, 0.3084, 0.682], ["Y", 0.9055, 0.4006, 0.2391], ["Y", 0.6042, 0.5354, 0.801], ["O", 0.6848, 0.396, 0.9015], ["O", 0.9269, 0.0294, 0.043], ["O", 0.0583, 0.7886, 0.2569], ["Y", 0.8432, 0.9495, 0.4784], ["Y", 0.571, 0.5091, 0.2694], ["Y", 0.0828, 0.4271, 0.5425], ["O", 0.9676, 0.7966, 0.0349], ["O", 0.0066, 0.7825, 0.7617], ["Y", 0.3652, 0.3478, 0.9902], ["O", 0.4178, 0.2279, 0.8247], ["Ta", 0.3748, 0.7852, 0.7329], ["Y", 0.899, 0.3679, 0.8727], ["O", 0.5842, 0.4046, 0.6517], ["Y", 0.6838, 0.2747, 0.0618], ["O", 0.1364, 0.9625, 0.1052], ["Y", 0.7819, 0.6925, 0.0601], ["Ta", 0.9084, 0.6407, 0.7799], ["O", 0.2382, 0.0797, 0.5873], ["Y", 0.3935, 0.0054, 0.4929], ["Ta", 0.9702, 0.9127, 0.1837], ["O", 0.7056, 0.5928, 0.4094], ["Ta", 0.9079, 0.1505, 0.6869], ["Y", 0.2221, 0.526, 0.8057], ["Y", 0.4057, 0.2104, 0.2586], ["O", 0.007, 0.1922, 0.8272], ["O", 0.494, 0.8143, 0.3698], ["O", 0.2314, 0.2551, 0.1466], ["O", 0.1107, 0.4669, 0.1502], ["Y", 0.5879, 0.7144, 0.51], ["O", 0.7678, 0.1933, 0.8868], ["O", 0.7497, 0.6914, 0.8551], ["Y", 0.6552, 0.858, 0.7745], ["O", 0.2826, 0.6999, 0.2032], ["O", 0.9337, 0.4979, 0.4394], ["O", 0.9032, 0.5942, 0.1889], ["O", 0.7935, 0.5678, 0.6727], ["Ta", 0.6552, 0.1688, 0.4326], ["O", 0.9236, 0.5658, 0.9347], ["O", 0.2437, 0.8859, 0.7514], ["O", 0.1856, 0.3483, 0.9049], ["O", 0.5302, 0.6873, 0.7075], ["O", 0.4105, 0.5303, 0.9095], ["O", 0.7121, 0.416, 0.1836], ["O", 0.81, 0.8345, 0.2405], ["Y", 0.4237, 0.0462, 0.9504], ["O", 0.5265, 0.1654, 0.566], ["O", 0.2158, 0.0772, 0.9064], ["O", 0.9632, 0.7995, 0.4984], ["O", 0.597, 0.0364, 0.8472], ["O", 0.9134, 0.2978, 0.0628]]}, "run_times": ["r²SCAN and HSE06 on the channel's crystal in our DFT code (8 atoms): 120 s on 16 vCPUs (Intel Xeon).", "melt, quench and vibrations of the glass with PET-MAD, 6 runs (97 atoms): 1,615 to 3,636 s each on 4 vCPUs (AMD EPYC).", "r²SCAN relaxation of the glass in our DFT code, 6 runs (97 atoms): 122 to 611 s each on 16 vCPUs (AMD EPYC, Intel Xeon).", "levels of the glass in our DFT code, once with HSE06 and twice with dielectric-dependent PBE0, 6 runs (97 atoms): 213 to 469 s each on 16 vCPUs (AMD EPYC, Intel Xeon).", "melt and quench of the insulator on the channel with PET-MAD, 10 runs (212 atoms): 648 to 1,425 s each on 16 vCPUs (AMD EPYC, Intel Xeon).", "r²SCAN relaxation of the stack in our DFT code, 10 runs (212 atoms): 119 to 615 s each on 16 vCPUs (AMD EPYC, Intel Xeon)."]}